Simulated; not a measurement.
{"material": "amorphous Si₈₁B₁₉ oxynitride with 50% N", "family": "silicate glasses and oxynitrides", "design": {"base": "Si", "second": "B", "second_percent": 19, "third": null, "third_percent": 0, "fourth": null, "fourth_percent": 0, "nitrogen": 50}, "nominal_atomic_percent": {"B": 7.53, "N": 30.19, "O": 30.19, "Si": 32.09}, "method": "One cell of this glass, which learned potentials quenched from the melt and DFT then relaxed. One cell's values scatter about the glass's. Springs kept the hot anions from pairing. So fast a quench leaves more disorder than a real glass has, and the composition may really crystallise or unmix. VASP then calculated the cells in r²SCAN+rVV10 at one k-point, without spin. A learned potential proposes how the ions follow a strain or a field, and directions in which it slides are pinned. That can leave one cell's modulus a fifth too high. The moduli are Voigt's averages, an upper bound. Neighbours are counted within 1.32 times the cation's usual distance to its three nearest anions, and their means are over the cations. The mean bond length averages each kind of bond's median. The formation energy is from the elements' crystals and molecules, with no correction. The electrons' responses are plain r²SCAN's. The spectrum is of independent electrons on a finer mesh, with the empty bands raised by HSE06's shift. Tauc's line is fitted where α is 30,000 to 200,000 per cm, and no gap is given where it ends well below the cells' lowest transitions. The index is at 633 nm, from ε∞ in a finite field, with that spectrum's dispersion.", "check_against_measurements": {"summary": "Against measurements on dense films and bulk glasses of oxides and oxynitrides, this method's mean error, and its root-mean-square error in a change, were: density 1% low and 5% (45 cases); Young's modulus 18% low and 21% (29 cases); index 1% high and 3% (34 cases); dielectric constant κ 3% low and 37% (76 cases); Tauc gap 13% low and 23% (31 cases, and 1 with no value). Over amorphous materials of all sorts, they were 1% high and 2% for 50 bond lengths, and 1% high and 13% for 53 coordination numbers. No formation energy or thermal conductivity was compared.", "properties": {"density": {"bar": "met", "least_change_taken_as_resolved": "12%"}, "Young's modulus": {"bar": "missed, with an error in a change of 21% (23% among films), against a bar of 11% and 64% for predicting no change", "least_change_taken_as_resolved": "26%"}, "refractive index": {"bar": "missed, with an error in a change of 4.1% among films, against a bar of 3.5% and 19% for predicting no change", "least_change_taken_as_resolved": "7%"}, "dielectric constant κ": {"bar": "missed, with an error in a change of 37% (45% among films), against a bar of 15% and 90% for predicting no change", "least_change_taken_as_resolved": "57%"}, "Tauc gap": {"bar": "missed, with an error in a change of 23%, against a bar of 9% and 39% for predicting no change", "least_change_taken_as_resolved": "26%"}, "mean bond length": {"bar": "missed, with an error in a change of 2.7% among films, against a bar of 2% and 22% for predicting no change", "least_change_taken_as_resolved": "4%"}, "mean coordination number": {"bar": "missed, with an error in a change of 13% (15% among films), against a bar of 10% and 69% for predicting no change", "least_change_taken_as_resolved": "17%"}}}, "caution": "Some of these results are doubtful; see the notes after them.", "atoms_in_the_cell": {"B": 7, "N": 29, "O": 29, "Si": 31}, "density_g_per_cm3": 2.233, "youngs_modulus_gpa": 88.981, "mean_coordination": 3.711, "mean_bond_length_angstrom": 1.651, "formation_energy_ev_per_atom": -1.803, "bulk_modulus_gpa": 55.448, "shear_modulus_gpa": 36.097, "failures": [], "structure_from_the_learned_potential": {"cubic_cell_side_angstrom": 11.09, "positions_angstrom": {"B": [[5.88, 0.921, 7.396], [2.9, 7.119, 10.253], [8.428, 5.438, 1.873], [7.139, 10.035, 3.075], [3.168, 7.64, 7.668], [10.91, 8.574, 8.068], [1.469, 6.919, 7.91]], "N": [[6.787, 11.042, 4.107], [2.279, 6.96, 6.696], [7.651, 2.262, 2.028], [7.603, 1.354, 10.78], [10.696, 5.938, 10.734], [6.781, 8.266, 10.702], [3.659, 1.217, 10.271], [1.366, 4.858, 1.695], [3.907, 3.081, 1.446], [7.06, 1.639, 7.858], [0.038, 7.176, 8.11], [0.735, 0.797, 9.869], [8.823, 7.204, 4.512], [2.62, 2.576, 6.039], [2.548, 7.162, 8.878], [5.632, 3.793, 3.706], [10.937, 5.267, 4.299], [9.994, 0.763, 1.083], [10.061, 3.001, 11.054], [7.236, 8.635, 3.313], [10.839, 9.837, 8.105], [7.772, 2.443, 4.87], [2.526, 3.127, 3.417], [8.308, 4.739, 3.159], [5.522, 1.462, 6.116], [9.583, 0.177, 5.002], [7.631, 10.573, 1.809], [4.08, 8.717, 7.443], [0.297, 1.295, 7.068]], "O": [[0.353, 6.963, 2.212], [2.098, 2.641, 8.66], [7.701, 10.256, 9.066], [4.312, 9.55, 9.976], [6.383, 6.215, 4.73], [2.684, 10.97, 8.315], [9.768, 9.192, 2.422], [6.387, 8.519, 5.905], [2.0, 7.086, 0.159], [2.291, 6.23, 3.944], [4.083, 5.243, 5.537], [8.736, 6.77, 1.831], [5.334, 10.963, 8.027], [9.208, 4.627, 5.817], [5.309, 0.784, 1.239], [4.453, 10.275, 5.205], [9.285, 9.487, 10.984], [1.201, 0.71, 4.475], [1.363, 2.177, 1.001], [4.455, 1.336, 3.641], [0.514, 4.065, 6.988], [6.335, 4.123, 6.355], [9.191, 5.056, 9.129], [4.06, 7.768, 4.925], [4.243, 7.088, 10.634], [9.455, 1.064, 8.881], [8.359, 4.785, 0.663], [8.895, 7.732, 9.182], [11.051, 2.678, 4.855]], "Si": [[4.779, 8.849, 5.871], [8.114, 8.945, 9.978], [7.137, 7.656, 4.738], [9.599, 4.593, 10.673], [10.776, 4.145, 5.61], [8.844, 2.064, 0.719], [8.17, 0.808, 4.614], [10.864, 0.388, 8.443], [7.904, 0.792, 9.148], [4.247, 2.894, 3.174], [1.897, 2.192, 4.657], [5.238, 8.318, 10.424], [5.264, 0.499, 4.766], [10.955, 0.994, 5.426], [4.043, 10.123, 8.467], [9.969, 6.524, 9.245], [0.793, 6.235, 0.791], [6.823, 2.578, 6.35], [4.231, 1.738, 0.526], [5.579, 4.859, 5.1], [9.272, 10.288, 1.294], [8.81, 7.98, 2.926], [7.348, 3.303, 3.373], [2.16, 3.367, 1.76], [6.897, 0.887, 1.194], [9.219, 5.541, 4.431], [1.452, 2.657, 7.183], [3.104, 6.512, 5.28], [2.339, 1.163, 9.33], [0.098, 1.615, 0.129], [0.979, 5.766, 3.162]]}}, "structure_relaxed_by_dft": {"cubic_cell_side_angstrom": 11.055, "positions_angstrom": {"B": [[5.89, 0.905, 7.388], [2.855, 7.124, 10.249], [8.385, 5.425, 1.875], [7.065, 10.016, 3.019], [3.164, 7.596, 7.67], [10.861, 8.534, 7.994], [1.453, 6.867, 7.879]], "N": [[6.699, 0.031, 4.006], [2.29, 6.9, 6.688], [7.69, 2.252, 2.06], [7.586, 1.394, 10.761], [10.638, 5.935, 10.686], [6.77, 8.231, 10.703], [3.716, 1.249, 10.212], [1.32, 4.85, 1.684], [3.865, 3.134, 1.436], [7.052, 1.651, 7.867], [0.019, 7.132, 8.054], [0.773, 0.785, 9.821], [8.776, 7.219, 4.494], [2.773, 2.353, 6.057], [2.511, 7.149, 8.874], [5.639, 3.747, 3.709], [10.88, 5.239, 4.288], [9.983, 0.743, 1.059], [10.067, 2.994, 11.024], [7.158, 8.628, 3.298], [10.779, 9.8, 8.035], [7.767, 2.44, 4.885], [2.505, 3.175, 3.464], [8.282, 4.747, 3.171], [5.553, 1.441, 6.103], [9.558, 0.131, 4.895], [7.591, 10.535, 1.764], [4.081, 8.667, 7.449], [0.335, 1.253, 6.975]], "O": [[0.29, 6.947, 2.218], [2.09, 2.638, 8.594], [7.687, 10.24, 9.062], [4.311, 9.522, 9.972], [6.357, 6.197, 4.752], [2.709, 10.94, 8.284], [9.718, 9.172, 2.425], [6.374, 8.521, 5.906], [1.954, 7.114, 0.194], [2.263, 6.245, 3.901], [4.037, 5.186, 5.472], [8.655, 6.765, 1.812], [5.354, 10.891, 7.991], [9.171, 4.699, 5.863], [5.294, 0.916, 1.348], [4.406, 10.233, 5.199], [9.283, 9.422, 10.942], [1.223, 0.756, 4.359], [1.376, 2.143, 1.032], [4.126, 1.365, 3.81], [0.643, 4.014, 6.827], [6.295, 4.108, 6.367], [9.146, 5.018, 9.085], [4.057, 7.728, 4.922], [4.2, 7.07, 10.631], [9.463, 1.066, 8.854], [8.336, 4.746, 0.671], [8.829, 7.698, 9.115], [10.659, 2.637, 4.849]], "Si": [[4.758, 8.81, 5.879], [8.087, 8.909, 9.949], [7.097, 7.65, 4.728], [9.567, 4.571, 10.633], [10.697, 4.082, 5.562], [8.856, 2.07, 0.736], [8.152, 0.817, 4.543], [10.865, 0.385, 8.371], [7.911, 0.811, 9.137], [4.213, 2.987, 3.142], [2.389, 1.874, 4.581], [5.225, 8.275, 10.421], [5.221, 0.492, 4.777], [10.908, 1.053, 5.306], [4.056, 10.082, 8.458], [9.912, 6.499, 9.187], [0.752, 6.24, 0.796], [6.832, 2.573, 6.355], [4.239, 1.809, 0.51], [5.557, 4.835, 5.103], [9.246, 10.247, 1.275], [8.742, 7.971, 2.908], [7.376, 3.294, 3.395], [2.108, 3.368, 1.801], [6.891, 0.919, 1.207], [9.184, 5.563, 4.451], [1.514, 2.585, 7.076], [3.074, 6.48, 5.247], [2.369, 1.179, 9.285], [0.128, 1.59, 0.119], [0.939, 5.75, 3.157]]}}, "notes_on_the_results": {"known_limit": "Over the 6 cells of amorphous Si₈₁B₁₉ oxynitride with 50% N, 8 of the 45 B atoms have only two neighbours. The learned potential's fast quench often leaves such atoms, so boron's coordination here, and the properties that depend on it, needn't be a real glass's."}, "run_times": ["melt and quench on the learned potential PET-MAD-S 1.6 (with VASP's single points, to correct its pressure), 6 runs (96 to 101 atoms): 6,659 to 8,350 s each on 4 vCPUs (AMD EPYC).", "r²SCAN+rVV10 relaxation in VASP, 6 runs (96 to 101 atoms): 214 to 578 s each on 16 vCPUs (AMD EPYC, Intel Xeon).", "r²SCAN response to a field in VASP, 4 runs (96 to 101 atoms): 630 to 1,357 s each on 16 vCPUs (AMD EPYC, Intel Xeon).", "r²SCAN+rVV10 force constants in VASP, 4 runs (96 to 101 atoms): 270 to 618 s each on 16 vCPUs (AMD EPYC, Intel Xeon).", "r²SCAN+rVV10 elastic constants in VASP, 6 runs (96 to 101 atoms): 465 to 1,030 s each on 16 vCPUs (AMD EPYC).", "HSE06 levels in VASP, 4 runs (96 to 101 atoms): 73 to 120 s each on 16 vCPUs (AMD EPYC).", "r²SCAN optical spectrum in VASP, 4 runs (96 to 101 atoms): 293 to 480 s each on 16 vCPUs (AMD EPYC, Intel Xeon).", "r²SCAN response to a field in VASP (again, by damped steps, as the Born charges had missed their sum rule) (101 atoms): 1,759 s on 16 vCPUs (AMD EPYC)."]}